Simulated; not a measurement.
{"formula": "RuP3O9", "space_group": "P-1", "property": "band gap and magnetic moments under pressure", "method": {"name": "r²SCAN, from cells of slightly less and more volume with the shape and atoms relaxed, at 0 K", "program": "dft", "known_error": "In our tests of r²SCAN on nine mostly stiff crystals without moments, the gap's dE/d ln V was on average 1.0 eV from the measured one and its dE/dP 7 meV per GPa, though a soft crystal's error per GPa can be many times that, and those tests say nothing of a magnet's slopes."}, "notes": ["The remaining notes are on the crystal's structure and ground state.", "r²SCAN can choose the wrong magnetic order, or give one to a crystal that really has none."], "caution": "Some of these results are doubtful; see the notes after them.", "structure": {"cell": {"a": 5.049, "b": 7.046, "c": 10.404, "alpha": 98.75, "beta": 92.12, "gamma": 91.81}, "sites": [["Ru", "1a", 0, 0, 0], ["Ru", "1g", 0, 0.5, 0.5], ["P", "2i", 0.2417, 0.3059, 0.2316], ["P", "2i", 0.473, 0.0498, 0.8214], ["P", "2i", 0.4982, 0.3372, 0.642], ["O", "2i", 0.0915, 0.2943, 0.3519], ["O", "2i", 0.0887, 0.2635, 0.1038], ["O", "2i", 0.1837, 0.077, 0.8447], ["O", "2i", 0.2048, 0.363, 0.6274], ["O", "2i", 0.3343, 0.8767, 0.0693], ["O", "2i", 0.339, 0.6623, 0.4744], ["O", "2i", 0.383, 0.5112, 0.2371], ["O", "2i", 0.4608, 0.859, 0.3052], ["O", "2i", 0.4888, 0.1709, 0.2319]], "relaxed_in": "r²SCAN", "starting_structure": "a calculated one from the Materials Project"}, "values": {"gap_slope_with_pressure_meV_per_GPa": 25.3, "gap_slope_with_log_volume_eV": -0.58, "least_direct_gap_slope_with_log_volume_eV": -0.38, "log_moment_slope_with_log_volume": 0.02, "hydrostatic_bulk_modulus_GPa": 23.0}, "ground_state": {"method": "r²SCAN", "program": "dft", "energy_above_hull_meV_per_atom": 0, "band_gap_eV": 0.85, "magnetic_order": "ferrimagnetic"}, "notes_on_the_results": {"notes": ["With 2% less and more volume (steps of 0.02 in ln V), and the shape and atoms relaxed, in the same magnetic order, the pressure changes by +0.48 and −0.44 GPa, which is a bulk modulus of 23.0 GPa. Each 1% of volume changes a by 0.21%, b by 0.47% and c by 0.29%, and the angles too.", "The r²SCAN gap changes by +11 meV when squeezed and by −12 meV when stretched, so dE/d ln V is −0.58 eV and dE/dP is 25.3 meV per GPa.", "The least direct gap changes by +7 meV when squeezed and by −8 meV when stretched, so its dE/d ln V is −0.38 eV and its dE/dP is 16.7 meV per GPa.", "The integral of the spin density's size, which is 0.08 μB per atom, changes by −0.03% when squeezed and by +0.05% when stretched, so d ln m/d ln V is 0.02.", "A slope of under 1 eV in the volume is within the method's error, so even its sign is unsure.", "The remaining notes are on the crystal's structure and ground state.", "Its opposed Ru moments are equal, as in an antiferromagnet, and it counts as ferrimagnetic only because no symmetry relates their sites.", "Without a U, the gap in r²SCAN of a compound with moments on an open d shell can be several times too narrow.", "The ground state leaves out spin–orbit coupling, which is strong on Ru, and can change or remove the moments, and with them the order and any gap."]}, "run_times": {"this_property": ["r²SCAN relaxation in a fixed cell, 11 runs (26 atoms, 120 k-points, spin-polarised): from 78 s to 3.5 min (both of those: 4 steps) on 16 vCPUs, summing to 24 min.", "r²SCAN single point with band energies, 3 runs (26 atoms, 120 k-points, spin-polarised): from 31 s (bands at 38 k-points) to 38 s (bands at 75 k-points) on 16 vCPUs (AMD EPYC), summing to 1.8 min.", "Together these used 6.9 vCPU-hours."]}}